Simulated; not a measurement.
{"title": "AsH₃(g) + CH₃* → AsH₂* + CH₄(g), at a surface Ga atom on GaP(001)-2×4 with mixed dimers", "sort": "exchange with a surface group", "process": "epitaxy on GaP from the vapour, or its doping, pretreatment or contamination", "equation": "AsH₃(g) + CH₃* → AsH₂* + CH₄(g)", "surface": "GaP(001)-2×4 with mixed dimers: one Ga–P dimer on a whole layer of paired Ga atoms. It is clean but for the reacting site. The site is the two atoms of one dimer (Ga and P), of which the first bears CH₃ and the second H. The step takes place at the first of those two atoms. In the equation, * marks a group on the surface.", "molecules": ["arsine"], "series": [{"series": "exchange with a surface group, as the crystal changes (reaction: AsH₃(g) + CH₃* → AsH₂* + CH₄(g); face: (001)-2×4 with mixed dimers; cover of the other sites: none; other atom's group: H)", "what_changes": "the crystal", "here": "GaP, at a surface Ga atom"}, {"series": "exchange with a surface group, as the reaction changes (crystal: GaP; face: (001)-2×4 with mixed dimers; cover of the other sites: none; other atom's group: H; at a surface Ga atom)", "what_changes": "the reaction", "here": "AsH₃(g) + CH₃* → AsH₂* + CH₄(g)"}, {"series": "exchange with a surface group, as the face changes (reaction: AsH₃(g) + CH₃* → AsH₂* + CH₄(g); crystal: GaP; cover of the other sites: none; other atom's group: H; at a surface Ga atom)", "what_changes": "the face", "here": "(001)-2×4 with mixed dimers"}], "method": {"slab": "The slab has 7 atomic layers, and was built at the bulk's r²SCAN+rVV10 lattice constants. Its lowest two layers are held, as is the underside's ending of H on three dangling bonds in four. The top's reconstruction and cover were chosen, and weren't tested against others. For this record DFT relaxed all but the 56 held atoms of the slab's 129 (Ga₅₀P₅₀CH₂₈), in a periodic cell of 15.38 by 15.38 Å at 90° (2.36 nm²) that is 27.5 Å high.", "dft": "Plane-wave PAW DFT in our DFT code, with a cutoff of 510 eV (around which the plane waves fade out), the single k-point (0.25, 0.25), Gaussian smearing of 0.02 eV and a dipole correction. Each gas is one molecule in a box, at the same cutoff. Structures were converged on r²SCAN+rVV10's own forces, to 0.03 eV/Å unless a doubt says otherwise, by our optimiser, in which a learned potential only chooses the next point. Each energy is then a single point with a search for lower electronic states, magnetic ones included. The values in HSE06-D3(BJ), rev-vdW-DF2, RPBE and ωB97M-V are such single points on r²SCAN+rVV10's structures, and not those methods' own minima or saddles. RPBE has no dispersion term, so can put a state that dispersion binds, as it does a large adsorbed molecule, far too high.", "search": "Paths were searched with the potential PET-MAD (PET-MAD-S 1.6, learned from r²SCAN without spin), with D3(BJ) added. From 1 choice of reacting atoms it relaxed 142 poses with the bonds half made, tried to climb from 19 of them to saddles, and drove the bonds from 10 other starts, and found 13 paths, repeats included. 3 of the lowest paths were then tried in DFT. The record gives one that runs downhill from the gas if there is one, and otherwise the lowest, preferring those without side reactions. Each saddle has a negative curvature in DFT, and was followed down on both sides. A lower path, or another reaction altogether, may exist. Any barrier between the gas and the path's start wasn't searched for in DFT.", "zero_point_terms": "They are harmonic, from the vibrations of 13 atoms at and around the reacting bonds, with all the others held. Each is for r²SCAN+rVV10's own states, and needn't suit a method whose value is between others.", "warnings": "The optimiser's points go through the program's interface for dynamics, which can warn of a trajectory's energy whenever the search jumps to an unrelated structure. A real change of electronic state at a given structure shows against its single point, and is then listed as a doubt."}, "known_errors": ["This sort of step hasn't been checked against measurements. Where 17 of our saddles' energies from the gas were set against experiments, mostly for small molecules on silicon and metals, r²SCAN+rVV10 was off by 0.38 eV on average (70% of their mean size), and too low in 16. On the same structures the error was 0.30 eV (55%) in rev-vdW-DF2, 0.28 eV (51%) in RPBE.", "In 94 random steps of this kind, a second search with two to four times the tries found a path more than 0.1 eV lower, or one with no barrier, in 6, where barriers averaged 1.0 eV. Six slower ones hadn't ended, and neither search can find a mechanism that wasn't among its routes.", "On our structures, mostly of non-metals, VASP's single points repeated 133 of r²SCAN+rVV10's barriers to 0.008 eV on average (1% of their mean size), and 159 reaction energies to 0.012 eV (1%). A finer k-mesh moved such values by under 0.01 eV on average (under 1%), and by 0.17 eV at most.", "Energies are electronic ones, extrapolated to no smearing, with no zero-point, thermal or entropy terms and no spin–orbit coupling. They hold for this slab and coverage, and the slab's size wasn't varied for this case."], "doubts": ["Some of these results are doubtful; see the notes after them."], "reacting_bonds": {"site_and_mechanism": "the molecule's H atom bonds to the surface group's C atom, and the rest of the molecule stays on the surface", "bonds_to_form": ["H131–C126"], "bonds_to_break": ["As130–H131", "Ga2–C126"], "pairs_that_the_search_drew_together": ["As130–Ga2"]}, "outcome": "One saddle was found on the path.", "values": [{"quantity": "barrier", "definition": "The energy of the saddle less that of the adsorbed complex. The path itself starts 0.30 eV above the latter, and no barrier between those two was calculated.", "eV": {"r²SCAN+rVV10": 1.68, "HSE06-D3(BJ)": 1.72, "rev-vdW-DF2": 1.62, "RPBE": 1.81, "ωB97M-V": 2.01}, "agreement": "The slab's 4 methods with dispersion span 0.39 eV, or 23% of r²SCAN+rVV10's value.", "zero_point_term_to_add_eV": {"r²SCAN+rVV10": -0.08}}, {"quantity": "saddle's energy from the gas", "definition": "The energy of the saddle less that of the reactants apart. It's negative where the saddle lies below the gas's level.", "eV": {"r²SCAN+rVV10": 1.12, "HSE06-D3(BJ)": 1.0, "rev-vdW-DF2": 1.17, "RPBE": 1.78, "ωB97M-V": 1.47}, "agreement": "The slab's 4 methods with dispersion agree on the sign, and span 0.47 eV, or 42% of r²SCAN+rVV10's value. RPBE, without dispersion, has the same sign as r²SCAN+rVV10.", "zero_point_term_to_add_eV": {"r²SCAN+rVV10": -0.03}}, {"quantity": "reverse barrier", "definition": "The energy of the saddle less that of the path's end.", "eV": {"r²SCAN+rVV10": 1.84, "HSE06-D3(BJ)": 1.92, "rev-vdW-DF2": 1.86, "RPBE": 1.92, "ωB97M-V": 2.24}, "agreement": "The slab's 4 methods with dispersion span 0.40 eV, or 22% of r²SCAN+rVV10's value.", "zero_point_term_to_add_eV": {"r²SCAN+rVV10": -0.12}}, {"quantity": "adsorption energy", "definition": "The energy of the adsorbed complex less that of the reactants apart. It's negative where the gas binds, before it reacts. Only places near the reacting sites were searched.", "eV": {"r²SCAN+rVV10": -0.56, "HSE06-D3(BJ)": -0.72, "rev-vdW-DF2": -0.45, "RPBE": -0.04, "ωB97M-V": -0.54}, "agreement": "The slab's 4 methods with dispersion agree on the sign, and span 0.27 eV, or 48% of r²SCAN+rVV10's value. RPBE, without dispersion, has the same sign as r²SCAN+rVV10.", "zero_point_term_to_add_eV": {"r²SCAN+rVV10": 0.05}}, {"quantity": "reaction energy", "definition": "The energy of the products apart less that of the reactants apart. It's negative where the step releases energy. The surface after was relaxed from this path's end, and may not be in its lowest form.", "eV": {"r²SCAN+rVV10": -0.59, "HSE06-D3(BJ)": -0.76, "rev-vdW-DF2": -0.59, "RPBE": -0.21, "ωB97M-V": -0.62}, "agreement": "The slab's 4 methods with dispersion agree on the sign, and span 0.17 eV, or 29% of r²SCAN+rVV10's value. RPBE, without dispersion, has the same sign as r²SCAN+rVV10.", "zero_point_term_to_add_eV": {"r²SCAN+rVV10": 0.06}}, {"quantity": "reaction energy to the lowest product found", "definition": "The same equation's energy, to the lowest product of a separate search over sites and conformers, which a learned potential proposed and DFT relaxed. No path to that product was calculated. This case's series take this value. In it Ga2 is bonded to As130, P3, Ga11 and Ga10; As130 is bonded to H133, H132 and Ga2.", "eV": {"r²SCAN+rVV10": -0.96, "HSE06-D3(BJ)": -1.04, "rev-vdW-DF2": -0.93, "RPBE": -0.91, "ωB97M-V": -0.91}, "agreement": "The slab's 4 methods with dispersion agree on the sign, and span 0.13 eV, or 14% of r²SCAN+rVV10's value. RPBE, without dispersion, has the same sign as r²SCAN+rVV10."}, {"quantity": "reaction energy before anything leaves", "definition": "The energy of the path's end less that of the reactants apart.", "eV": {"r²SCAN+rVV10": -0.72, "HSE06-D3(BJ)": -0.92, "rev-vdW-DF2": -0.69, "RPBE": -0.15, "ωB97M-V": -0.77}, "agreement": "The slab's 4 methods with dispersion agree on the sign, and span 0.23 eV, or 32% of r²SCAN+rVV10's value. RPBE, without dispersion, has the same sign as r²SCAN+rVV10.", "zero_point_term_to_add_eV": {"r²SCAN+rVV10": 0.09}}, {"quantity": "desorption energy of what leaves", "definition": "The energy of the products apart less that of the path's end. It includes the surface's relaxation afterwards, and no barrier to it was searched for.", "eV": {"r²SCAN+rVV10": 0.14, "HSE06-D3(BJ)": 0.15, "rev-vdW-DF2": 0.1, "RPBE": -0.06, "ωB97M-V": 0.15}, "agreement": "The slab's 4 methods with dispersion agree on the sign, and span 0.05 eV, or 36% of r²SCAN+rVV10's value. RPBE, without dispersion, has the opposite sign to r²SCAN+rVV10.", "zero_point_term_to_add_eV": {"r²SCAN+rVV10": -0.02}}], "rate_constants": {"about": "log₁₀ of rates in s⁻¹ over one saddle at one site, by harmonic transition-state theory. Each takes its method's energies, and r²SCAN+rVV10's quantum vibrations of the atoms that the zero-point terms cover, with those under 50 cm⁻¹ raised to that. The spread is that of the methods with dispersion. It isn't the whole error, since tunnelling, other paths, anharmonic motion and the other atoms' entropy are left out. None is given where a barrier is too low for the theory, or from a molecule that the method binds by under 3kT. They haven't been checked against measurements, and aren't rates of growth or etching.", "tables": [{"of": "From the gas over the saddle. It's for a free site and an ideal gas at 1 Torr, and holds while adsorbed molecules mostly desorb again. None is given where they would mostly fill the site.", "rates": [{"celsius": 400, "log10_per_second": {"r²SCAN+rVV10": -6.8, "HSE06-D3(BJ)": -5.9, "rev-vdW-DF2": -7.1, "RPBE": -11.7, "ωB97M-V": -9.4}, "spread_in_decades": 3.5}, {"celsius": 550, "log10_per_second": {"r²SCAN+rVV10": -5.1, "HSE06-D3(BJ)": -4.4, "rev-vdW-DF2": -5.5, "RPBE": -9.2, "ωB97M-V": -7.3}, "spread_in_decades": 2.9}, {"celsius": 700, "log10_per_second": {"r²SCAN+rVV10": -4.0, "HSE06-D3(BJ)": -3.4, "rev-vdW-DF2": -4.3, "RPBE": -7.4, "ωB97M-V": -5.8}, "spread_in_decades": 2.4}]}, {"of": "From the adsorbed complex over the saddle. The molecule can desorb instead, so this doesn't rank gases by how readily they react.", "rates": [{"celsius": 400, "log10_per_second": {"r²SCAN+rVV10": -0.6, "HSE06-D3(BJ)": -0.8, "rev-vdW-DF2": -0.1, "RPBE": null, "ωB97M-V": -3.0}, "spread_in_decades": 2.9}, {"celsius": 550, "log10_per_second": {"r²SCAN+rVV10": 1.6, "HSE06-D3(BJ)": 1.4, "rev-vdW-DF2": 2.0, "RPBE": null, "ωB97M-V": -0.4}, "spread_in_decades": 2.4}, {"celsius": 700, "log10_per_second": {"r²SCAN+rVV10": 3.2, "HSE06-D3(BJ)": 3.0, "rev-vdW-DF2": 3.5, "RPBE": null, "ωB97M-V": 1.5}, "spread_in_decades": 2.0}]}]}, "notes": ["HSE06-D3(BJ)'s values are less sure, since the program warned of the path's end and the surface after the step (dispersion reference change)."], "states": {"about": "All of these are r²SCAN+rVV10's, unless a key names another method. An atom's number is its place in the cell, and a bonded neighbour is any atom within about 1.3 times the sum of the covalent radii, which at a saddle can be a mere contact. Energies count from the surface before the step, with any arriving gas far away. An imaginary wavenumber is from DFT's curvature along a direction that the optimiser's model gave, so its size is a lower limit. Stiff vibrations are the harmonic ones above 1300 cm⁻¹, of the atoms around the reacting bonds alone. A slab's gap and edges are those of the whole thin slab at its k-points, surface states and underside included, so they aren't the material's own. Those points omit Γ, so they can overstate even the slab's gap, and serve only to compare states. Where a molecule has no bound empty level, its LUMO is a state of its box. The dipole is the whole cell's, and is positive where its positive end is on top.", "in_order": [{"state": "the surface before the step", "is": "a minimum", "lengths_Å": {"Ga2–C126": 1.97}, "stiff_vibrations_per_cm": [1451, 1453, 2390, 3025, 3114, 3117], "bonded_neighbours_Å": {"Ga2": "C126 1.97, Ga11 2.53, Ga10 2.53, P3 2.53", "C126": "H129 1.09, H128 1.09, H127 1.09, Ga2 1.97"}, "bader_charges_e": {"Ga2": 0.69, "C126": -0.38}, "gap_eV": {"r²SCAN+rVV10": 1.47, "HSE06-D3(BJ)": 1.93}, "band_edges_from_the_vacuum_eV": {"r²SCAN+rVV10": {"highest_filled": -4.82, "lowest_empty": -3.34}, "HSE06-D3(BJ)": {"highest_filled": -5.0, "lowest_empty": -3.06}}, "dipole_e_Å": -0.19}, {"state": "the arriving gas", "is": "a molecule of AsH₃", "lengths_Å": {"As130–H131": 1.52}, "stiff_vibrations_per_cm": [2189, 2204, 2204], "bonded_neighbours_Å": {"As130": "H133 1.52, H132 1.52, H131 1.52", "H131": "As130 1.52"}, "bader_charges_e": {"As130": 0.75, "H131": -0.25}, "homo_lumo_gap_eV": {"r²SCAN+rVV10": 6.79, "HSE06-D3(BJ)": 6.85}}, {"state": "the adsorbed complex", "is": "a minimum off the path, the lowest that was found with the gas whole, which may lie at another site", "energy_eV": -0.56, "lengths_Å": {"As130–H131": 1.51, "As130–Ga16": 2.64, "As130–P32": 3.61}, "bonded_neighbours_Å": {"Ga16": "P32 2.41, P36 2.44, Ga15 2.61, As130 2.64", "P32": "Ga48 2.39, Ga12 2.41, Ga16 2.41, Ga45 2.43", "As130": "H133 1.51, H131 1.51, H132 1.51, Ga16 2.64", "H131": "As130 1.51"}, "bader_charges_e": {"Ga16": 0.54, "P32": -0.96, "As130": 0.75, "H131": -0.21, "sum over the atoms from the gas": 0.11}, "gap_eV": {"r²SCAN+rVV10": 1.48, "HSE06-D3(BJ)": 1.94}, "dipole_e_Å": 0.09, "other_bonds_since_the_reactants": "Ga16–As130 formed"}, {"state": "the path's start", "is": "a minimum", "energy_eV": -0.26, "lengths_Å": {"H131–C126": 3.48, "As130–H131": 1.52, "Ga2–C126": 1.98, "As130–Ga2": 4.32}}, {"state": "the saddle", "is": "a saddle", "energy_eV": 1.12, "lengths_Å": {"H131–C126": 1.42, "As130–H131": 1.85, "Ga2–C126": 2.18, "As130–Ga2": 3.59}, "angles_deg": {"As130–H131–C126": 166, "Ga2–C126–H131": 72}, "imaginary_wavenumber_per_cm": 1178, "bonded_neighbours_Å": {"Ga2": "C126 2.18, Ga10 2.49, Ga11 2.52, P3 2.54", "C126": "H127 1.09, H129 1.09, H128 1.11, Ga2 2.18", "As130": "H132 1.51, H133 1.52, H131 1.85, Ga6 2.65", "H131": "As130 1.85"}, "bader_charges_e": {"Ga2": 0.58, "C126": -0.41, "As130": 0.3, "H131": 0.16}, "gap_eV": {"r²SCAN+rVV10": 1.23, "HSE06-D3(BJ)": 1.63}, "dipole_e_Å": 0.08, "other_bonds_since_the_reactants": "Ga6–As130 formed"}, {"state": "the path's end", "is": "a minimum", "energy_eV": -0.72, "lengths_Å": {"H131–C126": 1.09, "As130–H131": 4.84, "Ga2–C126": 3.17, "As130–Ga2": 5.7}, "bonded_neighbours_Å": {"Ga2": "P3 2.48, Ga10 2.49, Ga11 2.50", "C126": "H127 1.09, H129 1.09, H131 1.09, H128 1.09", "As130": "H132 1.52, H133 1.54, Ga6 2.49, Ga5 2.97", "H131": "C126 1.09"}, "bader_charges_e": {"Ga2": 0.4, "C126": -0.01, "As130": 0.17, "H131": 0.0}, "gap_eV": {"r²SCAN+rVV10": 1.32, "HSE06-D3(BJ)": 1.72}, "dipole_e_Å": 0.03, "other_bonds_since_the_reactants": "Ga5–As130 and Ga6–As130 formed, and Ga5–Ga6 parted"}, {"state": "the surface after the step", "is": "a minimum", "lengths_Å": {"As130–Ga2": 5.7}, "stiff_vibrations_per_cm": [1988, 2153, 2394], "bonded_neighbours_Å": {"Ga2": "P3 2.48, Ga10 2.49, Ga11 2.51", "As130": "H132 1.52, H133 1.54, Ga6 2.49, Ga5 2.97"}, "bader_charges_e": {"Ga2": 0.37, "As130": 0.18}, "gap_eV": {"r²SCAN+rVV10": 1.28, "HSE06-D3(BJ)": 1.68}, "band_edges_from_the_vacuum_eV": {"r²SCAN+rVV10": {"highest_filled": -4.71, "lowest_empty": -3.42}, "HSE06-D3(BJ)": {"highest_filled": -4.82, "lowest_empty": -3.15}}, "dipole_e_Å": -0.1, "other_bonds_since_the_reactants": "Ga5–As130 and Ga6–As130 formed, and Ga5–Ga6 parted"}, {"state": "the leaving gas", "is": "a molecule of CH₄", "lengths_Å": {"H131–C126": 1.09}, "bonded_neighbours_Å": {"C126": "H127 1.09, H131 1.09, H128 1.09, H129 1.09", "H131": "C126 1.09"}, "bader_charges_e": {"C126": 0.02, "H131": -0.01}, "homo_lumo_gap_eV": {"r²SCAN+rVV10": 9.74, "HSE06-D3(BJ)": 10.18}}]}, "structures": {"about": "Positions in Å of the reacting groups and the atoms that hold them, with the vacuum along +z. The slab is periodic in its plane, so two bonded atoms may be printed a cell apart. The minima and saddles are r²SCAN+rVV10's.", "the path's start": "Ga2 7.75 6.47 15.28; P3 7.75 8.96 14.86; Ga5 3.25 1.90 13.52; Ga6 5.93 1.87 13.61; Ga10 5.78 5.83 13.84; Ga11 9.73 5.85 13.83; C126 7.75 6.21 17.23; H127 7.78 5.15 17.46; H128 8.62 6.69 17.68; H129 6.85 6.63 17.68; As130 4.75 3.63 16.54; H131 4.81 4.45 17.82; H132 4.61 2.32 17.30; H133 3.24 3.80 16.45", "the saddle": "Ga2 7.66 6.41 15.03; P3 7.74 8.94 14.86; Ga5 3.21 1.88 13.61; Ga6 5.98 2.06 13.93; Ga10 5.64 5.85 13.69; Ga11 9.77 5.79 13.80; C126 7.60 5.98 17.17; H127 8.19 5.20 17.64; H128 8.27 6.86 17.14; H129 6.77 6.28 17.82; As130 5.67 3.61 16.06; H131 6.80 5.01 16.50; H132 5.74 2.67 17.25; H133 4.28 4.14 16.37", "the path's end": "Ga2 7.69 6.51 14.72; P3 7.74 8.99 14.82; Ga5 1.35 1.91 14.20; Ga6 6.12 1.89 13.82; Ga10 5.52 5.79 13.73; Ga11 9.88 5.79 13.75; C126 7.92 5.83 17.81; H127 8.79 5.22 18.02; H128 8.24 6.77 17.35; H129 7.38 6.06 18.72; As130 4.11 2.11 15.26; H131 7.25 5.28 17.14; H132 4.32 0.86 16.10; H133 3.49 1.24 14.14"}, "notes_on_the_results": {"doubts": ["In the adsorbed complex, from which the barrier counts, the gas is bonded to Ga16 and not to the reacting site. By the saddle that hold has given way to Ga6–As130, and the value includes that change."]}, "run_times": ["relaxations with the learned potential PET-MAD and D3(BJ) (129 atoms): 56 s on 8 vCPUs (Intel Xeon).", "search for the step's paths with the learned potential PET-MAD and D3(BJ) (133 atoms): 2,083 s on 16 vCPUs (AMD EPYC).", "r²SCAN+rVV10 relaxation in our DFT code, with the learned potential PET-MAD choosing the steps, 8 runs (128 to 133 atoms): 73 to 271 s each on 16 vCPUs (AMD EPYC, AMD EPYC 9755, Intel Xeon).", "r²SCAN+rVV10 single point in our DFT code, with a search for lower electronic states, 11 runs (128 to 133 atoms): 160 to 758 s each on 16 vCPUs (AMD EPYC, Intel Xeon).", "r²SCAN+rVV10 relaxation of a molecule in our DFT code, with the learned potential PET-MAD choosing the steps, 2 runs (4 to 5 atoms): 14 to 26 s each on 8 vCPUs (AMD EPYC, Intel Xeon).", "r²SCAN+rVV10 single point of a molecule in our DFT code, with a search for lower electronic states, 2 runs (4 to 5 atoms): 15 to 24 s each on 8 vCPUs (AMD EPYC, Intel Xeon).", "r²SCAN+rVV10 search for saddles and their ends in our DFT code, with the learned potential PET-MAD choosing the steps (133 atoms): 3,103 s on 16 vCPUs (Intel Xeon).", "search for the lowest product with the learned potential PET-MAD and D3(BJ) (133 atoms): 330 s on 16 vCPUs (AMD EPYC).", "rev-vdW-DF2 single point in our DFT code, with a search for lower electronic states, 2 runs (128 to 129 atoms): 200 to 233 s each on 16 vCPUs (AMD EPYC, Intel Xeon).", "RPBE single point in our DFT code, with a search for lower electronic states, 2 runs (128 to 129 atoms): 168 to 179 s each on 16 vCPUs (AMD EPYC, Intel Xeon).", "HSE06-D3(BJ) single point in our DFT code, with a search for lower electronic states (128 atoms): 31 s on one H100.", "ωB97M-V single point in our DFT code, with a search for lower electronic states (128 atoms): 94 s on one H100.", "rev-vdW-DF2 single point of a molecule in our DFT code, with a search for lower electronic states, 2 runs (4 to 5 atoms): 10 to 11 s each on 8 vCPUs (AMD EPYC).", "RPBE single point of a molecule in our DFT code, with a search for lower electronic states, 2 runs (4 to 5 atoms): 7 to 23 s each on 8 vCPUs (AMD EPYC, Intel Xeon).", "HSE06-D3(BJ) single point of a molecule in our DFT code, with a search for lower electronic states, 2 runs (4 to 5 atoms): 12 to 31 s each on 8 vCPUs (AMD EPYC, Intel Xeon).", "ωB97M-V single point of a molecule in our DFT code, with a search for lower electronic states, 2 runs (4 to 5 atoms): 36 to 55 s each on 8 vCPUs (AMD EPYC, Intel Xeon).", "HSE06-D3(BJ) single point in our DFT code, with a search for lower electronic states (129 atoms): 1,660 s on 16 vCPUs (Intel Xeon).", "a run of our DFT code that needed more memory, 2 runs (128 to 129 atoms): 1,206 to 1,395 s each on 16 vCPUs (AMD EPYC).", "ωB97M-V single point in our DFT code, with a search for lower electronic states (129 atoms): 1,626 s on 32 vCPUs (AMD EPYC).", "rev-vdW-DF2 single points on 4 structures in our DFT code, with a search for lower electronic states (133 atoms): 498 s on 16 vCPUs (AMD EPYC).", "RPBE single points on 4 structures in our DFT code, with a search for lower electronic states (133 atoms): 474 s on 16 vCPUs (AMD EPYC).", "HSE06-D3(BJ) single points on 4 structures in our DFT code, with a search for lower electronic states (133 atoms): 3,873 s on 16 vCPUs (AMD EPYC).", "ωB97M-V single points on 4 structures in our DFT code, with a search for lower electronic states (133 atoms): 14,852 s on 32 vCPUs (Intel Xeon).", "r²SCAN+rVV10 force constants by finite differences in our DFT code, 5 runs (128 to 133 atoms): 1,076 to 4,620 s each on 16 vCPUs (AMD EPYC, Intel Xeon).", "r²SCAN+rVV10 force constants by finite differences in our DFT code, 2 runs (4 to 5 atoms): 38 to 46 s each on 8 vCPUs (AMD EPYC)."]}